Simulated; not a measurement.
{"formula": "SrY4Al5", "space_group": "P4/mmm", "property": "electric field gradients and quadrupole couplings", "method": {"name": "r²SCAN", "program": "dft", "known_error": "In our tests on 74 crystals, 83 quadrupole couplings of various elements lay typically 10% from the measured ones, and within 25% four times in five, though small ones can be far off."}, "notes": ["The gradients are for atoms at rest. Vzz is the tensor's principal value of largest size. A coupling is the size of eQVzz/h, for the isotope's tabulated quadrupole moment Q (Stone, IAEA, INDC(NDS)-0833, 2021). A site's number counts its element's sites in the structure's order."], "caution": "Some of these results are doubtful; see the notes after them.", "structure": {"cell": {"a": 3.657, "c": 18.437}, "sites": [["Sr", "1a", 0, 0, 0], ["Y", "2g", 0, 0, 0.2114], ["Y", "2g", 0, 0, 0.4041], ["Al", "1d", 0.5, 0.5, 0.5], ["Al", "2h", 0.5, 0.5, 0.1192], ["Al", "2h", 0.5, 0.5, 0.3081]], "relaxed_in": "r²SCAN", "starting_structure": "a guess, made by putting other elements into a known structure and scaling its cell"}, "values": {"sites": {"Sr": {"Vzz_1e21_V_per_m2": -3.03, "asymmetry": 0.0, "isotope": "87Sr", "quadrupole_coupling_size_MHz": 22.4, "highest_NQR_line_MHz": 3.73}, "Y1": {"Vzz_1e21_V_per_m2": 2.14, "asymmetry": 0.0}, "Y2": {"Vzz_1e21_V_per_m2": 0.11, "asymmetry": 0.0}, "Al1": {"Vzz_1e21_V_per_m2": 0.06, "asymmetry": 0.0, "Vzz_axis": "along c", "isotope": "27Al", "quadrupole_coupling_size_MHz": 0.227, "highest_NQR_line_MHz": 0.068}, "Al2": {"Vzz_1e21_V_per_m2": -0.11, "asymmetry": 0.0, "Vzz_axis": "along c", "isotope": "27Al", "quadrupole_coupling_size_MHz": 0.378, "highest_NQR_line_MHz": 0.113}, "Al3": {"Vzz_1e21_V_per_m2": 0.22, "asymmetry": 0.0, "Vzz_axis": "along c (towards a neighbouring Al)", "isotope": "27Al", "quadrupole_coupling_size_MHz": 0.79, "highest_NQR_line_MHz": 0.237}}}, "ground_state": {"method": "r²SCAN", "program": "dft", "energy_above_hull_meV_per_atom": 95, "magnetic_order": "none"}, "notes_on_the_results": {"notes": ["By Löwdin's projections, Al1's p orbital along the axis of Vzz holds 0.77 electrons, and the two across it 0.77 each on average; Al2's p orbital along the axis of Vzz holds 0.75 electrons, and the two across it 0.73 each on average; Al3's p orbital along the axis of Vzz holds 0.75 electrons, and the two across it 0.78 each on average. These counts move charge from anions to cations, so they compare only between sites with like neighbours, and to about 0.03 electron. In our tests an imbalance of under 0.2 electron followed the gradient poorly.", "At Sr, Y1 and Y2, a coarser mesh of k-points may change the gradient by up to a quarter, or by 0.04 × 10²¹ V/m² where it is small."]}, "run_times": {"this_property": ["r²SCAN single point with electric field gradients, 2 runs (10 atoms): 7 s (864 k-points) and 12 s (1,536 k-points) on 16 vCPUs.", "r²SCAN single point (10 atoms, 392 k-points): 12 s on 4 vCPUs (AMD EPYC).", "Together these used 5.9 vCPU-minutes."]}}